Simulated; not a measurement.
{"formula": "Ag7AsS6", "space_group": "P2_13", "property": "band gap", "method": {"name": "HSE06, without phonons or spin–orbit coupling, but for the values that name the coupling", "program": "dft", "known_error": "In our tests on 80 compounds of Cu or Ag, HSE06 missed the measured gap by 0.35 eV on average, and was usually too narrow."}, "values": {"band_gap_eV": 1.5, "gap_type": "direct", "valence_top_at": "Γ", "conduction_bottom_at": "Γ", "least_direct_gap_eV": 1.5, "band_gap_with_spin_orbit_eV": 1.44}, "structure": {"cell": {"a": 10.512}, "sites": [["Ag", "4a", 0.3491, 0.3491, 0.3491], ["Ag", "12b", 0.013, 0.2793, 0.0096], ["Ag", "12b", 0.074, 0.8993, 0.7356], ["As", "4a", 0.748, 0.748, 0.748], ["S", "4a", 0.2171, 0.2171, 0.2171], ["S", "4a", 0.4818, 0.4818, 0.4818], ["S", "4a", 0.869, 0.869, 0.869], ["S", "12b", 0.1298, 0.1216, 0.8632]], "relaxed_in": "r²SCAN", "starting_structure": "a measured one from the Crystallography Open Database"}, "ground_state": {"method": "r²SCAN", "program": "dft", "energy_above_hull_meV_per_atom": 0, "band_gap_eV": 0.83, "magnetic_order": "none"}, "notes_on_the_results": {"notes": ["The gap with spin–orbit coupling is HSE06's, less the 0.06 eV that the coupling takes from the gap in r²SCAN on this structure."]}, "run_times": {"this_property": ["HSE06 single point with band energies (56 atoms, 4 k-points, bands at 1 k-point): 5.1 min on 32 vCPUs (AMD EPYC).", "r²SCAN+SOC single point with band energies (56 atoms, 3×3×3 k-mesh, with a search for the band edges): 2.4 h on 16 vCPUs (Intel Xeon).", "Together these used 41 vCPU-hours.", "Of these, the runs added for a study of the band edges with spin–orbit coupling used 38 vCPU-hours."]}}